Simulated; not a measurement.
{"formula": "Sr2IrO4", "space_group": "I4_1/acd", "property": "plasma frequency and Fermi velocity", "method": {"name": "r²SCAN", "program": "The DFT code and BoltzTraP2 26.3.1", "known_error": "In our tests on 28 metals, its plasma frequencies missed the measured ones by 13% in the median and were mostly too high, most of all in the magnets Fe and FeSn, at 1.7 and 2.6 times the measured."}, "notes": ["BoltzTraP2 interpolated the bands from 918 irreducible k-points. The sums over the Fermi surface are at 300 K, without spin–orbit coupling. The plasma frequency is Drude's, unscreened. All electrons are taken to have one mean free path λ, which isn't calculated. Correlations that make electrons heavier are left out.", "These are the figures of the magnetic order that is given, and can change much with that order.", "The remaining notes are on the crystal's structure and ground state.", "Without a U, r²SCAN can turn an insulating oxide or halide with moments into a metal.", "The magnetic orders were compared without spin–orbit coupling, which is strong on Ir, and can change which is lowest.", "r²SCAN can give a metal moments that are too large, or that the real one lacks, and can choose the wrong order."], "caution": "Some of these results are doubtful; see the notes after them.", "structure": {"origin_choice": 2, "cell": {"a": 5.477, "c": 25.912}, "sites": [["Sr", "16d", 0, 0.25, 0.0504], ["Ir", "8a", 0, 0.25, 0.375], ["O", "16d", 0, 0.25, 0.2953], ["O", "16f", 0.1954, 0.4454, 0.125]], "relaxed_in": "r²SCAN", "starting_structure": "a measured one from the Crystallography Open Database"}, "values": {"plasma_frequency_eV": 2.3, "rms_fermi_velocity_1e5_m_per_s": 2.95, "resistivity_times_mean_free_path_1e-16_ohm_m2": 30.2, "lowest_plasma_frequency_eV": 0.2, "highest_plasma_frequency_eV": 2.81, "resistivity_times_mean_free_path_along_best_axis_1e-16_ohm_m2": 20.2, "resistivity_times_mean_free_path_along_worst_axis_1e-16_ohm_m2": null, "spin_polarisation_of_current_percent": -99}, "measured": ["The measured optical gap is 0.41 eV, for light polarised in the basal plane, a linearly extrapolated onset of absorption, at 10 K, by reflectance spectroscopy, on a single crystal, taken here to be of the form with space group I4_1/acd (Moon et al., arXiv:0910.4377, 2009).", "A measured optical gap includes the effect of vibrations, which usually narrow it, by as much as 1 eV in the widest gaps. The exciton's binding lowers it too, and only some calculations include that. It can lie above a calculated one where the gap is indirect or forbidden, or where it is read from a Tauc plot, which depends on the kind of transition that is assumed."], "ground_state": {"method": "r²SCAN", "program": "dft", "energy_above_hull_meV_per_atom": 7, "magnetic_order": "ferromagnetic", "kind_of_order_is_decided_in_this_method": false}, "notes_on_the_results": {"notes": ["A gap has been measured in this crystal, though the bands that are used here have none. So it may really be no metal, and the results hold only for the calculated state.", "The plasma frequency is 2.81 eV in the ab plane and 0.20 along c, with a root mean square of 2.30.", "The resistivity times λ is 20.2 × 10⁻¹⁶ Ω m² in the ab plane and 3000 along c, with a harmonic mean of 30.2. A product of over 999 isn't given as a value, since it is only rough, and the k-mesh's noise can make it far too low.", "The mean plasma frequency is 0.17 eV for the majority spin and 2.29 eV for the minority spin, which add in squares. In these sums the two spins have 0.02 and 0.30 states per eV and atom, with root-mean-square velocities of 0.84 and 3.04 × 10⁵ m/s. With one relaxation time, the current's spin polarisation is 99%, in favour of the minority spin.", "A check of the slopes at some points suggests that the interpolation makes the plasma frequency about 3% too low.", "The remaining notes are on the crystal's structure and ground state.", "The magnetic order is undecided, since the lowest states are too close to rank with confidence.", "The Ir ions lie on a symmetry axis and, by a rough count from the net moment, may have their d level partly filled. Uniform strains that split it led to no clearly lower state, but no run started from a Jahn–Teller distortion that alternates from ion to ion. So r²SCAN could have missed a gap that needs such a distortion, or an order of the orbitals or charges.", "The ground state's Fermi level lies about 0.7 eV below a gap of about 0.8 eV, with 4 holes between them for every 28 atoms.", "Spin–orbit coupling takes the ground state's density of states at the Fermi level from 0.34 to 0.26 per eV per atom.", "Spin–orbit coupling takes the ground state's largest spin moment from 0.44 to 0.09 μB."]}, "run_times": {"this_property": ["r²SCAN single point with band energies, 11 runs (28 atoms, 256 k-points, spin-polarised): from 60 s (bands at 30 k-points) to 4.4 min (bands at 387 k-points) on 16 vCPUs, summing to 31 min.", "BoltzTraP2, band interpolation and Boltzmann transport, 5 runs (28 atoms): from 4 s (17 bands, 30 irreducible k-points) to 14 s (18 bands, 918 irreducible k-points) on 4 vCPUs (AMD EPYC), summing to 34 s.", "Together these used 8.3 vCPU-hours."]}}